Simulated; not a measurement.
{"fragment": "Zn(C2H5)", "formula": "ZnC2H5", "covered_by": "O*, 12 in the cell, or 11.8 a nm²", "face": "Ru(0001)", "about": "Part of a network of reactions for the thermal atomic layer deposition of Ru on itself. The slab was cut from the crystal at rev-vdW-DF2's lattice (a = 2.711, c = 4.276 Å), and is 6.4 Å thick, with its lowest 50% of atoms held. In rev-vdW-DF2's tests of this slab with Cl, CO and an adatom, a finer k-mesh than the energies' moved an energy of adsorption by up to 0.01 eV (0.5%), a wider cell (where the site was the same) by 0.01 eV (0.6%), and more held layers by 0.07 eV (3.3%), where the percentages are of those energies' mean size.", "method": "Plane-wave PAW DFT in our DFT code. rev-vdW-DF2 made the structures and vibrations, from starts that learned potentials proposed, and r²SCAN+rVV10, optB88-vdW and RPBE are single points on those structures. optB88-vdW is close kin to rev-vdW-DF2, so their agreement shows little. RPBE has no dispersion, so it binds large fragments too weakly, to the slab and to each other. A star marks what is adsorbed. Energies are electronic, with no zero-point energy unless they say so. PET-MAD ran with D3 dispersion. The slab is Ru64, with its lowest 32 atoms held, in a cell of 1.02 nm² by 25 Å, with a dipole correction. Its k-mesh is 2×2 shifted for structures and 3×3 shifted for energies, which are extrapolated from a Gaussian smearing of 0.2 eV. Each energy had a search for lower electronic states. rev-vdW-DF2's also tested for a magnet, and the other methods have spin only where it found one. In a bond or a structure the slab's atoms are marked (s) and the layer's (l), and z is from the slab's highest atom under the layer alone. Atoms count as bonded within 1.22 times the sum of their covalent radii plus 0.1 Å, and hollows of different stacking aren't told apart. Wavenumbers are with the slab held still, so by the reduced mass the stretch of a bond to one of its atoms is too low, by up to about half where that atom is much the lighter. The layer is held still too, so the stretch of a heavy atom's bond to one of its light atoms can be several times too low. The layer's copies are spectators, and whatever the equation names is added to them. Every structure has that same count, which stay whole on the slab but are arranged anew, and its energy is taken against the layer alone, as its own search arranged it, which needn't be the lowest way. What is added can squeeze the spectators into the rest of a small cell, which can cost more than on a wide face at this coverage. Only a metal atom that is added, bare or in a complex, may bond to spectators, and not if one of its ligands is their like. Any other bond to one counts as another species, and so as another step. Whether such a layer would form, or last at a process's temperature, isn't tested here.", "the_layer_alone_in_rev-vdW-DF2": {"copies_by_their_bonds": {"O to 3 Ru": 12}}, "known_errors": ["Against 9 binding energies of H, O and small molecules on Ru, Rh and Ir, derived from measurements, the mean absolute error was 0.33 eV (29% of the mean size) in rev-vdW-DF2, 0.49 (43%) in r²SCAN+rVV10, 0.33 (29%) in optB88-vdW and 0.29 (25%) in RPBE. In rev-vdW-DF2, all of them were too strong. RPBE's error is mostly that of NH₃ and two alkanes, which it binds too weakly or not at all. In rev-vdW-DF2, 7 differences between them of over 0.2 eV (0.61 on average) were 25% off, and 100% had the right sign. So rev-vdW-DF2 missed our pass mark (0.2 eV and 25%, with differences under 50% off and 85% right in sign). Trends between faces are barely tested. No measured case had a halogen, a precursor or a large ligand, or was on Mo or a compound.", "In all 26 whole reactions that were checked against tabulated enthalpies (of metal halides, carbonyls and RuO₄), all four methods put the way from the gaseous precursor to the film too far uphill, by a mean 1.6 to 1.9 eV a molecule (47% to 57% of the mean size). Their spread doesn't show this error, and how it's shared among the steps is unknown.", "That check is of clean faces. Among spectators only two values were checked, water's binding among O on Ru and CO's barrier to burning among O on Rh (with 0.44 of a layer, against the measured 0.5), and the mean absolute error was 0.18 eV (20% of the mean size) in rev-vdW-DF2, 0.33 (37%) in r²SCAN+rVV10, 0.18 (21%) in optB88-vdW and 0.27 (30%) in RPBE. These are too few for a pass.", "A lower arrangement may exist. A fragment that is no step's reactant has seldom had such a start.", "Of 161 random states and tops on covered faces, a search twice as long from another seed found one lower by over 0.1 eV for 29 (18%), by 1.12 eV at most, and only a higher one for 25. It found one for 1 of the 2 that had none.", "In 14 random cases with no spin in the narrower cells, VASP's r²SCAN+rVV10 gave the saddles' heights over their two ends within 0.008 eV of this program's on average (1.0% of their mean size), and 0.04 eV at worst."], "search": "The learned potential PET-MAD relaxed 72 starts, and then 48 changes to the lowest. Some were set aside, as it broke up (3 starts). Another learned potential relaxed the lowest again. DFT relaxed 5 of the proposed structures.", "reaction": "Zn(solid) + 2 CH4(g) → Zn(C2H5)* + 1.5 H2(g)", "its_energy_eV": {"covered": {"rev-vdW-DF2": 0.85, "r²SCAN+rVV10": 0.97, "optB88-vdW": 0.76, "RPBE": 1.42, "range": "0.66 eV, 66% of their mean size (0.21 eV without RPBE)", "signs": "agree"}, "clean": {"rev-vdW-DF2": 0.63, "r²SCAN+rVV10": 0.78, "optB88-vdW": 0.58, "RPBE": 1.02}}, "rise_from_the_clean_face_eV": {"rev-vdW-DF2": 0.23, "r²SCAN+rVV10": 0.19, "optB88-vdW": 0.18, "RPBE": 0.4, "range": "0.22 eV, 88% of their mean size (0.05 eV without RPBE)", "signs": "agree"}, "in_rev-vdW-DF2": {"bonded": "Zn to 3 Ru", "bonded_on_the_clean_face": "Zn to 3 Ru", "bonds_to_the_slab_Å": {"Zn1–Ru(s)": [2.7, 2.74, 2.74]}, "own_bonds_Å": {"Zn1–C2": 1.95, "C2–H3": 1.1, "C2–H4": 1.1, "C2–C5": 1.53, "C5–H6": 1.1, "C5–H7": 1.1, "C5–H8": 1.1}, "bader_charge_e": 0.52, "bader_charges_e": {"Zn1": 0.69, "C2": -0.24, "H3": 0.01, "H4": 0.01, "C5": 0.04, "H6": -0.0, "H7": 0.01, "H8": 0.01}, "work_function_eV": {"the_layer_alone": 6.48, "with_it": 5.8}, "wavenumbers_cm-1": "7 48 57 62 68 125 234 237 514 635 905 933 992 1127 1207 1366 1404 1443 1445 2925 2958 2988 3001 3021", "to_the_nearest_spectators_Å": ["Zn1–O(l) 2.88", "Zn1–O(l) 2.89", "Zn1–O(l) 2.91"], "structure_Å": "Zn1 0.00 0.00 2.23; C2 0.30 0.15 4.15; H3 0.19 -0.87 4.56; H4 -0.53 0.76 4.54; C5 1.66 0.76 4.46; H6 1.81 0.85 5.55; H7 1.76 1.77 4.04; H8 2.48 0.15 4.06; Ru(s) 1.38 -0.76 -0.02; Ru(s) 0.04 1.57 -0.02; Ru(s) -1.31 -0.77 -0.01; O(l) -2.70 0.01 1.22; O(l) -1.34 -2.36 1.23; O(l) -1.33 2.39 1.22"}, "run_times": ["a search for a fragment's layers with the learned potential PET-MAD (82 atoms): 707 s on 16 vCPUs (AMD EPYC).", "anneals by molecular dynamics, and relaxations with a learned potential, and not DFT (76 atoms): 113 s on one shared H100.", "relaxations with a learned potential, and not DFT, 2 runs (76 to 84 atoms): 1 s each on one shared H100.", "rev-vdW-DF2 relaxation of a slab in our DFT code, 9 runs (76 to 84 atoms): 34 to 754 s each on 16 vCPUs (AMD EPYC, Intel Xeon).", "rev-vdW-DF2 single point on a slab in our DFT code, with a search for lower electronic states, 4 runs (76 to 84 atoms): 18 to 593 s each on 16 vCPUs (AMD EPYC).", "a search for a fragment's poses with the learned potential PET-MAD (72 atoms): 352 s on 16 vCPUs (AMD EPYC).", "a search for a fragment's poses among spectators with the learned potential PET-MAD (84 atoms): 470 s on 16 vCPUs (Intel Xeon).", "r²SCAN+rVV10 single point on a slab in our DFT code, with a search for lower electronic states, 2 runs (76 to 84 atoms): 155 to 233 s each on 16 vCPUs (AMD EPYC).", "optB88-vdW single point on a slab in our DFT code, with a search for lower electronic states, 2 runs (76 to 84 atoms): 57 to 137 s each on 16 vCPUs (AMD EPYC, Intel Xeon).", "RPBE single point on a slab in our DFT code, with a search for lower electronic states, 2 runs (76 to 84 atoms): 37 to 120 s each on 16 vCPUs (AMD EPYC).", "rev-vdW-DF2 force constants of an adsorbate by finite differences in our DFT code, 2 runs (84 atoms): 570 to 572 s each on 16 vCPUs (AMD EPYC)."]}